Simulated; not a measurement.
{"material": "amorphous SiO₂/largely crystalline HfO₂ with an oxide layer of 75% Lu and 25% Nb", "family": "dipole layers between amorphous silica and largely crystalline hafnia", "design": {"dopant": "Lu", "codopant": "Nb", "share": 25}, "added_cations_1e14_per_cm2": {"Lu": 5.44, "Nb": 1.81}, "method": "Learned potentials made this structure. NEP89 quenched the two films, and PET-MAD relaxed them, and then, with every mass set to 25 u, melted the middle of the stack at 5000 K, held it at 3200 K for 4.5 ps, cooled it to 1400 K in 9 ps and then to 100 K, and relaxed it. r²SCAN at 500 eV (PAW, Γ point, dipole correction) then relaxed it for up to 12 steps, towards 0.12 eV/Å. Atoms tagged 0 stayed where the potentials put them, and those tagged 2 moved as one body. The undoped stacks' and crystalline oxides' values were calculated beforehand in the DFT code, with the same PAW files. A threshold shift is the vacuum step of a blank, which is the same stack with a layer of HfO₂, less this stack's.", "check_against_measurements": "This method missed its check: for six elements, differences between mean shifts were 0.32 V off, where 0.25 was allowed and predicting no change gives 0.44. That supports a large change's direction, and not its size. The other quantities are unchecked. No measured shift was compared for Lu. No measured shift was compared for Nb.", "limits": "There is no silicon channel, gate metal or fixed charge, and the layer was put at the interface by hand. The potentials have no explicit long-range electrostatics. PET-MAD's energies favour large dipoles more than r²SCAN's do, so it probably exaggerates differences between layers. The slab's free faces can set its gap. The melt's height is fixed by an assumed volume for each oxide, which the added thickness mostly repeats.", "note": "This is one small glass. Its step scatters from glass to glass by 0.6 to 1.2 V, depending on the layer, so only the mean of many is a prediction. A state's shares are as the DFT code divides it among the atoms, and another division would give other shares.", "zero_of_the_shifts": "The blank only adds HfO₂ to HfO₂, which should shift nothing, yet its vacuum step lies 0.26 ± 0.05 V from that of the stack with no layer, for an unknown cause. So the zero of these shifts is unsure by about that much, and those from the blank were mostly more negative than the measured ones. This layer's mean shift is negative from the blank and positive from the stack with no layer, so the calculation doesn't show which way it moves a threshold.", "threshold_shift_of_all_cells_V": {"mean": -0.088, "standard_error": 0.078, "cells": 126, "mean_from_the_stack_with_no_layer": 0.186}, "r2SCAN": {"vacuum_step_hafnia_less_silica_eV": -0.551, "slab_gap_eV": 3.415, "highest_filled_state_shares": {"O": 0.95, "Si": 0.0, "Hf": 0.05, "Lu": 0.0, "Nb": 0.0}, "lowest_empty_state_shares": {"O": 0.32, "Si": 0.01, "Hf": 0.03, "Lu": 0.01, "Nb": 0.64}, "threshold_shift_V": -0.365, "largest_force_left_eV_per_angstrom": 0.083, "dopants": {"Lu": {"effective_coordination_number": 4.65, "oxygen_bond_angstrom": 2.158, "share_of_its_oxygens_on_Si": 0.42, "share_of_its_oxygens_on_Hf": 0.5}, "Nb": {"effective_coordination_number": 4.92, "oxygen_bond_angstrom": 1.944, "share_of_its_oxygens_on_Si": 0.18, "share_of_its_oxygens_on_Hf": 0.55}}, "Si_O_Si_bridges": 41, "oxygens_on_one_Si": 14, "O_O_bonds": 0}, "structure_from_the_learned_potentials": {"cell_angstrom": [10.5, 10.5, 30.0], "elements": "O O O O O O O O O O Si O O Si O Si O Si Si Si O O Si O Si Si O O O O O O O O O Si Si Si Si O O O O Si Si Si Si O O O O O O Si O Si Si Si O Si Si O O O Si O O O O O O O O O Hf O O Hf O O O O Hf Hf O Hf Hf O O O O O O O Hf Hf Hf O O O Hf O O O O Hf O O O O O Hf Hf O O O O Hf O O O Hf Hf O O Hf Hf O O O Hf O Hf O O Hf Hf O Hf O Hf O O O O O O Lu O Nb Lu Lu O O O O O Nb O O Lu O O O Lu Lu", "tags": "1111110101100110011011001100011111101000000011001010110101000101010000002122121222221111211211111221122111122212122222112121221122222111112122111111111111111111111111", "positions_angstrom": [[1.548, 5.008, 11.667], [4.695, 4.98, 18.986], [9.383, 9.889, 11.077], [1.284, 0.541, 10.384], [9.527, 4.804, 11.348], [10.488, 4.217, 13.709], [4.453, 9.65, 7.07], [9.109, 6.392, 14.558], [8.537, 1.467, 6.621], [8.73, 7.235, 10.914], [2.985, 4.554, 11.118], [7.376, 3.233, 5.308], [0.946, 4.693, 7.31], [2.709, 0.603, 14.913], [5.893, 0.143, 10.905], [6.876, 3.673, 9.232], [5.668, 2.308, 6.833], [2.999, 8.139, 14.517], [1.588, 2.128, 10.611], [7.638, 4.477, 6.349], [7.377, 4.882, 10.183], [7.0, 2.143, 9.734], [7.037, 1.801, 6.093], [3.736, 7.984, 9.129], [9.579, 4.852, 14.898], [10.384, 10.281, 9.855], [4.227, 7.091, 6.722], [0.634, 2.072, 6.901], [2.06, 8.692, 7.203], [7.75, 8.896, 12.812], [3.014, 2.888, 11.147], [3.442, 5.459, 9.861], [2.5, 9.656, 14.172], [0.468, 2.618, 11.676], [10.276, 8.257, 12.99], [10.15, 5.696, 7.334], [9.032, 8.475, 11.969], [1.544, 3.213, 7.639], [5.978, 0.838, 9.48], [6.539, 0.26, 5.716], [0.088, 8.867, 9.036], [5.784, 6.479, 8.699], [7.687, 3.846, 7.847], [4.573, 2.698, 7.959], [4.677, 6.493, 12.606], [4.526, 6.7, 9.701], [0.469, 8.68, 7.454], [9.09, 5.178, 6.208], [5.097, 7.036, 11.157], [5.279, 3.87, 8.874], [3.444, 7.368, 13.164], [10.352, 9.984, 6.678], [3.273, 1.739, 13.966], [10.114, 0.879, 15.752], [9.738, 0.863, 8.808], [0.237, 4.164, 12.132], [5.798, 6.813, 7.091], [8.777, 5.742, 10.284], [4.536, 1.378, 8.915], [9.944, 0.983, 7.208], [3.575, 8.362, 7.54], [5.87, 6.241, 13.567], [6.461, 5.6, 6.262], [9.998, 1.659, 17.178], [6.073, 9.755, 6.933], [1.724, 7.396, 15.17], [9.519, 5.755, 8.827], [6.605, 8.215, 6.781], [3.15, 3.108, 7.298], [6.627, 10.364, 8.349], [1.504, 2.949, 9.227], [10.481, 7.232, 6.936], [4.624, 1.298, 22.874], [6.919, 8.213, 15.936], [1.121, 8.019, 24.264], [1.119, 9.273, 22.681], [4.287, 8.19, 15.505], [6.37, 5.434, 23.164], [0.956, 4.911, 18.79], [1.124, 6.547, 22.876], [6.37, 4.06, 24.634], [8.117, 9.275, 22.681], [9.871, 5.436, 23.164], [4.623, 2.767, 24.266], [2.841, 2.562, 20.917], [1.139, 3.942, 20.564], [9.98, 1.178, 19.282], [2.84, 5.091, 21.088], [8.12, 6.55, 22.874], [9.812, 10.374, 21.041], [6.25, 2.475, 17.269], [1.124, 4.021, 22.684], [6.365, 5.135, 21.033], [6.038, 7.779, 20.396], [10.364, 7.924, 14.964], [1.171, 8.988, 20.602], [2.841, 1.142, 19.507], [2.873, 1.62, 24.692], [2.87, 4.06, 24.642], [3.198, 3.77, 16.704], [8.132, 3.615, 20.589], [9.866, 1.621, 24.691], [2.873, 6.871, 24.692], [5.437, 3.928, 15.298], [6.201, 2.641, 20.648], [4.451, 3.817, 20.628], [10.408, 4.805, 16.239], [6.37, 9.311, 24.639], [8.121, 1.303, 22.865], [4.621, 6.549, 22.872], [2.863, 8.014, 20.224], [9.868, 0.185, 23.165], [6.181, 1.299, 19.089], [6.37, 6.868, 24.691], [9.871, 6.871, 24.69], [4.627, 9.274, 22.679], [4.618, 4.022, 22.683], [2.87, 0.185, 23.164], [2.854, 10.418, 21.128], [8.068, 4.942, 19.057], [1.12, 1.298, 22.881], [4.518, 9.029, 20.596], [4.622, 8.019, 24.264], [7.865, 7.629, 18.81], [2.871, 9.312, 24.633], [8.121, 2.769, 24.26], [6.413, 6.126, 19.245], [6.569, 10.361, 20.789], [8.121, 4.027, 22.678], [6.376, 1.618, 24.689], [8.12, 8.019, 24.265], [9.869, 4.062, 24.635], [6.373, 0.182, 23.163], [10.045, 7.871, 20.273], [9.034, 1.414, 14.7], [8.313, 8.855, 17.25], [8.187, 9.025, 20.501], [8.105, 2.018, 19.214], [1.121, 2.77, 24.268], [9.893, 5.137, 21.01], [2.872, 5.432, 23.169], [9.866, 9.312, 24.636], [8.744, 10.033, 18.823], [4.361, 2.471, 18.852], [9.709, 7.46, 16.947], [6.174, 0.124, 14.584], [1.204, 10.341, 19.114], [6.901, 6.084, 15.284], [4.063, 4.927, 12.312], [4.949, 3.926, 17.236], [4.652, 3.157, 13.505], [9.807, 6.23, 18.871], [8.11, 4.228, 15.086], [3.809, 0.284, 16.115], [6.532, 10.262, 17.418], [6.479, 2.305, 13.233], [4.497, 10.419, 19.133], [5.465, 9.696, 15.955], [9.97, 2.626, 20.731], [1.23, 1.087, 15.451], [7.204, 2.362, 15.256], [9.784, 9.748, 15.867], [6.057, 5.641, 17.182], [1.268, 2.366, 18.967], [1.174, 3.513, 17.176], [7.103, 0.352, 12.536]]}, "structure_after_r2SCAN": {"cell_angstrom": [10.5, 10.5, 30.0], "elements": "O O O O O O O O O O Si O O Si O Si O Si Si Si O O Si O Si Si O O O O O O O O O Si Si Si Si O O O O Si Si Si Si O O O O O O Si O Si Si Si O Si Si O O O Si O O O O O O O O O Hf O O Hf O O O O Hf Hf O Hf Hf O O O O O O O Hf Hf Hf O O O Hf O O O O Hf O O O O O Hf Hf O O O O Hf O O O Hf Hf O O Hf Hf O O O Hf O Hf O O Hf Hf O Hf O Hf O O O O O O Lu O Nb Lu Lu O O O O O Nb O O Lu O O O Lu Lu", "tags": "1111110101100110011011001100011111101000000011001010110101000101010000002122121222221111211211111221122111122212122222112121221122222111112122111111111111111111111111", "positions_angstrom": [[1.658, 4.923, 11.745], [4.935, 4.582, 19.052], [9.444, 9.844, 11.115], [1.32, 0.506, 10.332], [9.629, 4.763, 11.35], [10.611, 4.072, 13.73], [4.453, 9.65, 7.07], [9.273, 6.167, 14.654], [8.537, 1.467, 6.621], [8.811, 7.184, 10.913], [3.068, 4.478, 11.126], [7.376, 3.233, 5.308], [0.946, 4.693, 7.31], [2.958, 0.412, 14.943], [5.898, 0.118, 10.891], [6.876, 3.673, 9.232], [5.668, 2.308, 6.833], [3.199, 7.952, 14.539], [1.632, 2.087, 10.583], [7.638, 4.477, 6.349], [7.426, 4.838, 10.21], [6.994, 2.138, 9.724], [7.037, 1.801, 6.093], [3.736, 7.984, 9.129], [9.745, 4.628, 14.985], [10.398, 10.274, 9.857], [4.227, 7.091, 6.722], [0.634, 2.072, 6.901], [2.06, 8.692, 7.203], [7.802, 8.776, 12.789], [3.067, 2.814, 11.09], [3.453, 5.454, 9.89], [2.726, 9.474, 14.187], [0.517, 2.556, 11.655], [10.343, 8.123, 13.013], [10.15, 5.696, 7.334], [9.114, 8.389, 11.992], [1.544, 3.213, 7.639], [5.978, 0.838, 9.48], [6.539, 0.26, 5.716], [0.088, 8.867, 9.036], [5.784, 6.479, 8.699], [7.687, 3.846, 7.847], [4.573, 2.698, 7.959], [4.862, 6.326, 12.583], [4.533, 6.698, 9.712], [0.469, 8.68, 7.454], [9.09, 5.178, 6.208], [5.194, 6.966, 11.146], [5.279, 3.87, 8.874], [3.649, 7.186, 13.188], [10.352, 9.984, 6.678], [3.511, 1.559, 13.991], [10.342, 0.619, 15.792], [9.738, 0.863, 8.808], [0.319, 4.092, 12.151], [5.798, 6.813, 7.091], [8.835, 5.69, 10.306], [4.536, 1.378, 8.915], [9.944, 0.983, 7.208], [3.575, 8.362, 7.54], [6.074, 5.977, 13.5], [6.461, 5.6, 6.262], [10.221, 1.328, 17.246], [6.073, 9.755, 6.933], [1.906, 7.194, 15.136], [9.519, 5.755, 8.827], [6.605, 8.215, 6.781], [3.15, 3.108, 7.298], [6.627, 10.364, 8.349], [1.504, 2.949, 9.227], [10.481, 7.232, 6.936], [4.858, 0.836, 22.921], [7.11, 7.926, 15.963], [1.355, 7.557, 24.311], [1.353, 8.811, 22.727], [4.486, 7.97, 15.526], [6.604, 4.972, 23.21], [1.179, 4.509, 18.832], [1.358, 6.085, 22.923], [6.604, 3.597, 24.68], [8.352, 8.813, 22.728], [10.105, 4.974, 23.21], [4.857, 2.305, 24.312], [3.077, 2.127, 20.971], [1.364, 3.53, 20.605], [10.211, 0.781, 19.349], [3.071, 4.658, 21.127], [8.355, 6.088, 22.92], [10.047, 9.947, 21.086], [6.482, 2.194, 17.313], [1.358, 3.559, 22.731], [6.62, 4.719, 21.073], [6.274, 7.375, 20.435], [10.543, 7.705, 14.978], [1.412, 8.566, 20.635], [3.072, 0.73, 19.551], [3.107, 1.158, 24.738], [3.105, 3.598, 24.689], [3.4, 3.409, 16.78], [8.38, 3.232, 20.627], [10.1, 1.159, 24.738], [3.107, 6.409, 24.738], [5.633, 3.712, 15.354], [6.434, 2.233, 20.7], [4.676, 3.388, 20.679], [10.591, 4.499, 16.315], [6.604, 8.849, 24.686], [8.356, 0.84, 22.912], [4.855, 6.087, 22.919], [3.101, 7.603, 20.239], [10.103, -0.277, 23.211], [6.419, 0.924, 19.141], [6.604, 6.406, 24.737], [10.105, 6.408, 24.736], [4.861, 8.812, 22.726], [4.852, 3.56, 22.729], [3.105, -0.277, 23.21], [3.086, 9.99, 21.164], [8.308, 4.557, 19.074], [1.354, 0.835, 22.927], [4.744, 8.616, 20.635], [4.857, 7.557, 24.31], [8.078, 7.254, 18.802], [3.105, 8.85, 24.679], [8.355, 2.307, 24.307], [6.655, 5.731, 19.29], [6.807, 9.95, 20.83], [8.355, 3.565, 22.725], [6.61, 1.156, 24.735], [8.354, 7.557, 24.312], [10.104, 3.6, 24.682], [6.607, -0.28, 23.21], [10.28, 7.465, 20.264], [9.282, 1.225, 14.759], [8.523, 8.519, 17.297], [8.419, 8.618, 20.539], [8.34, 1.645, 19.26], [1.355, 2.308, 24.315], [10.112, 4.706, 21.047], [3.106, 4.97, 23.215], [10.1, 8.85, 24.683], [8.953, 9.661, 18.875], [4.592, 2.07, 18.89], [9.984, 7.208, 16.973], [6.409, -0.098, 14.605], [1.431, 9.934, 19.159], [7.007, 5.787, 15.308], [4.222, 4.78, 12.258], [5.144, 3.591, 17.31], [4.845, 3.043, 13.54], [10.048, 5.844, 18.83], [8.282, 3.986, 15.156], [4.059, 0.069, 16.129], [6.786, 9.991, 17.427], [6.658, 2.148, 13.272], [4.739, 10.012, 19.171], [5.707, 9.449, 15.97], [10.206, 2.202, 20.794], [1.467, 0.874, 15.503], [7.405, 2.092, 15.303], [9.983, 9.499, 15.881], [6.238, 5.339, 17.246], [1.508, 1.968, 19.016], [1.356, 3.122, 17.216], [7.191, 0.235, 12.483]]}, "run_times": ["melt and quench of 2 cells with the learned potential PET-MAD, 64 runs (166 atoms): 3,004 to 6,030 s each on 4 vCPUs (AMD EPYC).", "r²SCAN relaxation, 127 runs (166 atoms): 113 to 1,209 s each on 16 vCPUs (AMD EPYC, Intel Xeon).", "HSE06 single point, 4 runs (166 atoms): 428 to 587 s each on 16 vCPUs (AMD EPYC)."]}